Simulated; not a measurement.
{"material": "amorphous Fe₆₇B₂₈C₅", "nominal_atomic_percent": {"B": 28.0, "C": 5.0, "Fe": 67.0}, "how_its_cells_were_made": "The learned potential PET-OMat-S 1.0 cooled 4 melts of about 100 atoms (starting temperature 2400 to 2500 K) at 66 to 69 K/ps, with its pressure corrected to DFT's, to 45% of their starting temperature, and then to 300 K in a few ps. VASP, in r²SCAN at one k-point, with collinear spin from a ferromagnetic start, then relaxed each glass's atoms and volume at 0 K. So fast a quench leaves more disorder than a real glass has, and the composition may really crystallise or unmix.", "cell": "Number 4 of 4. One cell's values scatter about the glass's.", "atoms_in_the_cell": {"B": 28, "C": 5, "Fe": 67}, "structure": {"method": "A learned potential's quench, relaxed in r²SCAN by VASP.", "cubic_cell_side_angstrom": 9.888, "positions_angstrom": {"B": [[5.87, 0.1, 4.68], [8.86, 0.35, 5.59], [6.23, 9.67, 7.85], [4.99, 1.06, 8.34], [8.14, 1.01, 3.01], [1.94, 9.35, 4.3], [6.83, 2.93, 5.28], [6.24, 4.7, 2.49], [6.51, 6.05, 5.33], [6.79, 4.47, 6.1], [2.66, 7.85, 3.89], [8.71, 7.91, 0.19], [1.01, 4.47, 0.4], [9.16, 4.61, 0.66], [4.6, 5.6, 2.57], [1.26, 4.98, 6.75], [8.19, 4.26, 8.95], [5.85, 8.57, 3.65], [0.48, 1.3, 5.67], [4.31, 7.23, 6.96], [4.15, 4.12, 7.89], [8.41, 7.44, 2.87], [4.98, 7.69, 0.18], [1.58, 1.96, 8.71], [3.85, 6.49, 0.92], [9.17, 3.77, 3.62], [8.62, 7.37, 8.36], [3.95, 9.84, 1.72]], "C": [[1.49, 8.21, 7.2], [3.55, 2.6, 1.12], [3.04, 2.64, 4.36], [1.03, 0.99, 1.9], [8.76, 1.18, 9.41]], "Fe": [[9.88, 6.76, 1.38], [3.15, 4.5, 1.0], [9.4, 0.99, 7.56], [3.34, 2.14, 7.61], [5.02, 3.1, 2.17], [4.22, 6.03, 8.86], [9.18, 9.26, 1.83], [5.48, 2.87, 6.86], [2.92, 8.45, 0.2], [8.09, 8.69, 6.81], [7.19, 3.69, 0.8], [2.19, 4.07, 8.55], [9.43, 4.74, 5.45], [2.02, 0.09, 7.75], [8.72, 2.24, 4.88], [6.34, 7.51, 8.51], [0.8, 2.96, 6.87], [7.81, 9.18, 4.09], [4.0, 9.51, 3.94], [6.97, 0.96, 6.15], [2.39, 6.51, 7.49], [0.17, 6.89, 6.62], [0.56, 9.11, 5.8], [6.25, 4.58, 8.47], [3.29, 0.97, 9.85], [2.48, 6.5, 2.44], [0.81, 4.74, 2.52], [0.64, 0.5, 0.04], [2.9, 1.51, 2.72], [7.53, 1.26, 1.03], [5.83, 5.87, 0.86], [4.88, 2.06, 4.56], [7.03, 1.86, 8.62], [8.26, 5.26, 2.55], [5.53, 9.77, 0.18], [1.76, 5.88, 4.85], [3.15, 4.31, 3.47], [0.44, 7.74, 3.69], [4.51, 7.92, 2.23], [1.95, 9.12, 2.21], [1.65, 2.59, 0.91], [5.9, 8.09, 5.86], [8.35, 6.93, 4.91], [3.1, 4.01, 5.95], [9.44, 2.4, 2.13], [1.12, 2.99, 4.29], [5.86, 0.57, 2.6], [1.91, 6.31, 0.03], [0.33, 0.61, 3.7], [7.92, 6.07, 9.8], [6.98, 8.14, 1.42], [4.89, 2.9, 9.53], [8.19, 3.34, 7.07], [0.6, 8.15, 8.96], [2.96, 8.39, 5.91], [5.56, 4.42, 4.4], [6.44, 6.67, 3.38], [7.72, 5.98, 7.11], [4.18, 6.58, 4.63], [5.04, 5.48, 6.63], [0.03, 5.38, 8.49], [4.26, 8.81, 8.18], [9.62, 2.9, 9.31], [2.47, 1.17, 5.41], [7.94, 9.41, 9.11], [4.58, 0.41, 6.35], [7.22, 2.92, 3.19]]}}, "density": {"method": "The volume that VASP's r²SCAN gave after the learned potential's quench.", "known_error": "Against 31 measured amorphous metals it was 3% high on average, and its root-mean-square error in a change was 9%.", "g_per_cm3": 7.05}}